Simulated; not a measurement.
{"property": "binding energies and charge levels of a defect pair", "host": "β-Ga₂O₃", "formula": "Ga2O3", "space_group": "C2/m", "defect": "Be on a site of Ga next to N on a site of O", "symbol": "Be_Ga–N_O", "method": "The defects' values and the gaps are calculated by DFT, and not measured. The main ones are the hybrid HSE06's, with PBE0's and r²SCAN's beside them where those were obtained. The program is the DFT code, a plane-wave PAW code, at 420 eV, with one mean-value k-point in each supercell. In every functional the cell is held at r²SCAN's lattice, and the host's sites and the distances between them are r²SCAN's. At each charge r²SCAN relaxed many starts in the small cell (sites, bonds made or broken, spins and random moves), and the best of those in the main cell. HSE06 then relaxed the best few at the charges that might be stable, with further starts where a carrier might settle on one atom. PBE0, whose gap is wider, relaxed HSE06's lowest states again. Charged cells have Kumagai and Oba's correction (Phys. Rev. B 89, 195205), by our own code, with the static permittivity. Band edges are the perfect crystal's in the same functional, a hybrid's from a coarse mesh plus r²SCAN's change to a fine one, and they aren't shifted to the measured gap. As a check of the size, r²SCAN's lowest structures were relaxed again in the large cell. There is no spin–orbit coupling, dispersion term or vibrational energy. Each run's spin is collinear and fixed. Open shells with no net spin were tried only on dangling bonds in a covalent crystal, or where some moments had turned over by themselves. Holes on separate anions were mostly tried only with parallel spins, so their net spin is undecided.", "known_error": "Against 60 measured levels of pairs, most of them in Si and none a deep one in an oxide, this method's HSE06 missed by 0.09 eV on average and by at most 0.42, so close levels or spins may be in the wrong order, and 14 of the 60 came out metastable or at or beyond a band's edge. Against 18 measured binding energies HSE06 missed by 0.21 eV on average and by at most 0.74, nearly always binding too strongly. Other functionals' values weren't checked against measurements. Levels in wide-gap oxides and nitrides are probably less sure, since they move with the share of exact exchange. The large cell moved about 95% of r²SCAN's levels and bindings by 0.09 eV or less, though it tends to move a layered host's further. Searching 61 defects again, with three times the random moves, found a lower state in HSE06 for 5 of them, by 0.2 to 0.5 eV, and at 7 of 183 stable charges.", "definitions": "The two parts are nearest neighbours of their kinds of site, except where an atom has left its site and joins them, and an interstitial lies beside its partner or on an atom beside it. A binding energy is the separate parts' energy less the pair's, so it's positive where they attract. At a fixed charge the parts share it in the cheapest way that their counted states allow, which may leave a hole (h⁺) or an electron (e⁻) to the crystal. At a given Fermi level each has its own stable charge, and electrons come and go at that level. A neutral defect is the lowest of its neutral state and its charged ones with their carriers given to the crystal, at the band's edge or self-trapped. Each charge has the lowest sites, shape and spin that were found for it, so a level may join states on unlike sites. Levels are thermodynamic. Stable charges, structures and unlabelled values are HSE06's. A level at or just beyond an edge is of a localised state, and may lie inside the real gap, above all where HSE06's is too narrow. Another functional's values are for the same charges, from its own valence band, and may lie outside its own gap. They're left out where no such state was obtained in it, or its lowest isn't counted. A state isn't counted if a carrier has over 30% of its weight spread on the far half of the atoms, so shallow, hydrogen-like levels are missing, and such a donor or acceptor shows as charged across the gap. Nor is one in which the host breaks down at an extreme charge, by joining its anions with more holes than the parts bring or by further atoms leaving their sites, though most that have a milder charge's shape do count, as do most pairs with v_O at +2. Such states weren't searched in full. A state's energy is its cell's less the perfect cell's, with its electrons exchanged at the valence band's top and no reservoir for its atoms. Its nearest atoms are in Å from its middle. An atom's moment is the spin in its share of the cell, which can be a neighbour's dangling bond's. A small v is a vacancy.", "notes_with_values_in_HSE06_unless_they_name_another_method": ["Some of these results are doubtful; see the notes after them."], "band_gap_eV": {"HSE06": 4.18, "PBE0": 4.9, "r2SCAN": 3.03}, "binding_energies": {"at_fixed_charge": [{"reaction": "Be_Ga(+1) + N_O(+4) + h⁺ → Be_Ga–N_O(+6)", "doubt": "Undecided, since in HSE06 it would move by -0.9 eV with the rearranged states that aren't counted.", "binding_eV": {"HSE06": 2.6}}, {"reaction": "Be_Ga(0) + N_O(+4) → Be_Ga–N_O(+4)", "doubt": "Undecided, since in HSE06 it would move by +0.7 eV with the rearranged states that aren't counted.", "binding_eV": {"HSE06": 2.36, "PBE0": 2.35, "r2SCAN": 2.2, "r2SCAN_in_the_large_cell": 2.1}}, {"reaction": "Be_Ga(0) + N_O(+3) → Be_Ga–N_O(+3)", "doubt": "Undecided, since in HSE06 it would move by +0.4 eV with the rearranged states that aren't counted.", "binding_eV": {"HSE06": 2.16, "PBE0": 2.16, "r2SCAN": 1.94, "r2SCAN_in_the_large_cell": 1.93}}, {"reaction": "Be_Ga(0) + N_O(+2) → Be_Ga–N_O(+2)", "binding_eV": {"HSE06": 1.66, "PBE0": 1.66, "r2SCAN": 1.56, "r2SCAN_in_the_large_cell": 1.56}}, {"reaction": "Be_Ga(-1) + N_O(+2) → Be_Ga–N_O(+1)", "binding_eV": {"HSE06": 1.24, "PBE0": 1.24, "r2SCAN": 1.18, "r2SCAN_in_the_large_cell": 1.12}}, {"reaction": "Be_Ga(-1) + N_O(0) → Be_Ga–N_O(-1)", "binding_eV": {"HSE06": -0.1, "PBE0": -0.1, "r2SCAN": -0.12, "r2SCAN_in_the_large_cell": -0.13}}, {"reaction": "Be_Ga(-1) + N_O(-1) → Be_Ga–N_O(-2)", "binding_eV": {"HSE06": -0.95, "PBE0": -0.95, "r2SCAN": -0.94, "r2SCAN_in_the_large_cell": -0.95}}], "by_fermi_level_in_HSE06": [{"fermi_level": "the host's own trapped hole's", "reaction": "Be_Ga(+1) + N_O(+4) → Be_Ga–N_O(+6) + e⁻", "doubt": "Undecided, since in HSE06 it would move by -1.6 eV with the rearranged states that aren't counted.", "binding_eV": {"HSE06": 2.6}}, {"fermi_level": "mid-gap", "reaction": "Be_Ga(-1) + N_O(0) → Be_Ga–N_O(-1)", "binding_eV": {"HSE06": -0.1}}, {"fermi_level": "the conduction band's bottom", "reaction": "Be_Ga(-1) + N_O(-1) → Be_Ga–N_O(-2)", "binding_eV": {"HSE06": -0.95}}], "between_neutral_defects_in_HSE06": {"binding_eV": {"HSE06": 0.7}, "with_their_carriers_in_the_crystal": []}, "further_apart_in_r2SCAN": {"charge": -2, "about": "Some pairings beyond nearest neighbours, on the nearest pair's kinds of site, each relaxed once at its spin, with no search. A negative energy means that it's bound more strongly.", "pairings": [{"sites_apart_Å": 3.4, "energy_above_the_nearest_pair_eV": {"r2SCAN": -0.62}}, {"sites_apart_Å": 3.57, "energy_above_the_nearest_pair_eV": {"r2SCAN": -0.61}}, {"sites_apart_Å": 4.23, "energy_above_the_nearest_pair_eV": {"r2SCAN": -0.62}}, {"sites_apart_Å": 4.34, "energy_above_the_nearest_pair_eV": {"r2SCAN": -0.67}}, {"sites_apart_Å": 4.41, "energy_above_the_nearest_pair_eV": {"r2SCAN": -0.74}}, {"sites_apart_Å": 4.41, "energy_above_the_nearest_pair_eV": {"r2SCAN": -0.72}}]}}, "stable_charges_in_HSE06": [6, 4, 3, 2, 1, -1, -2], "charge_transition_levels": [{"transition": "(+6/+4)", "above_valence_band_eV": {"HSE06": 0.51, "PBE0": 0.89, "r2SCAN": -0.44, "r2SCAN_in_the_large_cell": -0.4}, "below_conduction_band_in_HSE06_eV": 3.67}, {"transition": "(+4/+3)", "above_valence_band_eV": {"HSE06": 1.27, "PBE0": 1.65, "r2SCAN": 0.34, "r2SCAN_in_the_large_cell": 0.26}, "below_conduction_band_in_HSE06_eV": 2.91}, {"transition": "(+3/+2)", "above_valence_band_eV": {"HSE06": 1.37, "PBE0": 1.75, "r2SCAN": 0.3, "r2SCAN_in_the_large_cell": 0.29}, "below_conduction_band_in_HSE06_eV": 2.81}, {"transition": "(+2/+1)", "above_valence_band_eV": {"HSE06": 1.61, "PBE0": 2.0, "r2SCAN": 0.78, "r2SCAN_in_the_large_cell": 0.83}, "below_conduction_band_in_HSE06_eV": 2.57}, {"transition": "(+1/-1)", "above_valence_band_eV": {"HSE06": 2.09, "PBE0": 2.47, "r2SCAN": 1.08, "r2SCAN_in_the_large_cell": 1.06}, "below_conduction_band_in_HSE06_eV": 2.1}, {"transition": "(-1/-2)", "above_valence_band_eV": {"HSE06": 3.32, "PBE0": 3.72, "r2SCAN": 2.54, "r2SCAN_in_the_large_cell": 2.55}, "below_conduction_band_in_HSE06_eV": 0.86}], "levels_of_metastable_charges_between": [{"transition": "(+6/+5)", "above_valence_band_eV": {"HSE06": 0.69, "r2SCAN": -0.17}, "below_conduction_band_in_HSE06_eV": 3.5}, {"transition": "(+5/+4)", "above_valence_band_eV": {"HSE06": 0.34, "r2SCAN": -0.71}, "below_conduction_band_in_HSE06_eV": 3.84}, {"transition": "(+1/0)", "above_valence_band_eV": {"HSE06": 2.17, "r2SCAN": 1.19}, "below_conduction_band_in_HSE06_eV": 2.01}, {"transition": "(0/-1)", "above_valence_band_eV": {"HSE06": 2.0, "r2SCAN": 0.97}, "below_conduction_band_in_HSE06_eV": 2.18}], "parts_alone": {"Be_Ga": {"stable_charges_in_HSE06": [1, 0, -1], "charge_transition_levels": [{"transition": "(+1/0)", "above_valence_band_eV": {"HSE06": 0.55, "PBE0": 0.94, "r2SCAN": -0.1, "r2SCAN_in_the_large_cell": -0.08}, "below_conduction_band_in_HSE06_eV": 3.63}, {"transition": "(0/-1)", "above_valence_band_eV": {"HSE06": 1.2, "PBE0": 1.59, "r2SCAN": 0.4, "r2SCAN_in_the_large_cell": 0.39}, "below_conduction_band_in_HSE06_eV": 2.99}]}, "N_O": {"stable_charges_in_HSE06": [4, 2, 1, 0, -1], "charge_transition_levels": [{"transition": "(+4/+2)", "above_valence_band_eV": {"HSE06": 0.97, "PBE0": 1.35, "r2SCAN": 0.0, "r2SCAN_in_the_large_cell": 0.0}, "below_conduction_band_in_HSE06_eV": 3.21}, {"transition": "(+2/+1)", "above_valence_band_eV": {"HSE06": 1.22, "PBE0": 1.61, "r2SCAN": 0.31, "r2SCAN_in_the_large_cell": 0.31}, "below_conduction_band_in_HSE06_eV": 2.96}, {"transition": "(+1/0)", "above_valence_band_eV": {"HSE06": 1.61, "PBE0": 1.99, "r2SCAN": 0.55, "r2SCAN_in_the_large_cell": 0.57}, "below_conduction_band_in_HSE06_eV": 2.58}, {"transition": "(0/-1)", "above_valence_band_eV": {"HSE06": 2.48, "PBE0": 2.87, "r2SCAN": 1.72, "r2SCAN_in_the_large_cell": 1.73}, "below_conduction_band_in_HSE06_eV": 1.71}], "levels_of_metastable_charges_between": [{"transition": "(+4/+3)", "above_valence_band_eV": {"HSE06": 1.07, "PBE0": 1.46, "r2SCAN": 0.09, "r2SCAN_in_the_large_cell": 0.08}, "below_conduction_band_in_HSE06_eV": 3.11}, {"transition": "(+3/+2)", "above_valence_band_eV": {"HSE06": 0.87, "PBE0": 1.25, "r2SCAN": -0.08, "r2SCAN_in_the_large_cell": -0.08}, "below_conduction_band_in_HSE06_eV": 3.31}]}}, "states": [{"method": "HSE06", "charge": 6, "stable_for_fermi_levels_eV": [0.0, 0.51], "net_spin_μB": 0, "structure": "One O lies 0.84 Å from a 4-fold site of Ga, with 1 N at 1.24 Å, 1 Be at 1.74 Å and 2 O at 2.08 to 2.16 Å. One Be lies between the sites, with 4 O at 1.52 to 1.83 Å and 1 Ga at 2.55 Å. One N lies 0.51 Å from a 4-fold site of Ga, with 3 O at 1.21 to 1.26 Å. A 4-fold site of O is empty, 1.23 Å from the O, 2.40 Å from the Be and 2.03 Å from the N. A 3-fold site of O is empty, 1.83 Å from the O, 2.51 Å from the Be and 2.30 Å from the N. The two empty sites are 2.96 Å apart. Of the host's other atoms, these have drawn together: Ga–O from 3.29 to 2.02 Å. Of the host's other atoms, these have drawn apart: Ga–O from 1.94 to 3.02 Å, Ga–O from 1.94 to 2.67 Å and O–Ga from 1.94 to 2.57 Å.", "energy_eV": {"HSE06": 3868.764}, "of_which_Kumagai_Oba_correction_eV": 4.3, "nearest_atoms": ["O -0.03 0.12 0.32", "Be -0.84 -0.70 -0.98", "N 0.35 1.00 -0.47", "O 1.03 1.94 -0.13", "O -0.07 0.82 -1.64", "O -0.10 -1.82 -1.69", "O -2.36 -0.78 -0.80", "Ga 3.56 -0.97 0.41", "Ga -3.06 0.64 0.43", "Ga -1.06 -1.07 2.67", "Ga -1.09 2.23 2.66", "O -2.90 -0.84 1.78", "O -1.32 0.57 3.58", "Ga -0.23 -3.11 -0.40", "O -2.90 2.01 1.83", "O 3.46 0.54 -0.75", "O 0.84 -0.97 2.68"], "next_state_found": {"method": "HSE06", "higher_by_eV": {"HSE06": 0.1}, "net_spin_μB": 0, "structure": "One Be lies between the sites, with 4 O at 1.56 to 1.74 Å and 2 Ga at 2.34 to 2.43 Å. One N lies 0.54 Å from a 4-fold site of Ga, with 3 O at 1.22 to 1.25 Å. A 3-fold site of O is empty, 3.02 Å from the Be and 2.38 Å from the N. Those two atoms are 2.61 Å apart. Of the host's other atoms, these have drawn apart: Ga–O from 1.94 to 2.79 Å, Ga–O from 1.94 to 2.75 Å, O–Ga from 2.08 to 2.85 Å, O–Ga from 1.94 to 2.59 Å and O–Ga from 1.94 to 2.59 Å."}}, {"method": "HSE06", "charge": 5, "stable_for_fermi_levels_eV": null, "net_spin_μB": 1, "structure": "One O lies 0.88 Å from a 4-fold site of Ga, with 1 N at 1.30 Å, 1 Be at 1.67 Å and 3 O at 2.13 to 2.70 Å. One Be lies between the sites, with 4 O at 1.56 to 1.77 Å. One N lies 0.45 Å from a 4-fold site of Ga, with 3 O at 1.29 to 1.34 Å. A 4-fold site of O is empty, 1.13 Å from the O, 2.32 Å from the Be and 2.20 Å from the N. A 3-fold site of O is empty, 1.95 Å from the O, 2.49 Å from the Be and 2.09 Å from the N. The two empty sites are 2.96 Å apart. Of the host's other atoms, these have drawn together: Ga–O from 3.29 to 2.04 Å. Of the host's other atoms, these have drawn apart: Ga–O from 1.94 to 3.07 Å and Ga–O from 1.94 to 2.57 Å. Its largest moments, in μB, are 0.50 on N, 0.19 on O, 0.13 on O and 0.10 on O.", "energy_eV": {"HSE06": 3869.449}, "of_which_Kumagai_Oba_correction_eV": 2.845}, {"method": "HSE06", "charge": 4, "stable_for_fermi_levels_eV": [0.51, 1.27], "net_spin_μB": 0, "structure": "One Be lies between the sites, with 4 O at 1.52 to 1.99 Å and 1 Ga at 2.47 Å. One N lies 0.71 Å from a 4-fold site of Ga, with 2 O at 1.23 to 1.26 Å. A 3-fold site of O is empty, 2.55 Å from the Be and 1.76 Å from the N. Those two atoms are 2.49 Å apart. Of the host's other atoms, these have drawn together: Ga–O from 3.29 to 2.08 Å. Of the host's other atoms, these have drawn apart: Ga–O from 1.94 to 2.95 Å, Ga–O from 2.01 to 2.76 Å, O–Ga from 2.08 to 2.87 Å and O–Ga from 2.08 to 2.86 Å.", "energy_eV": {"HSE06": 3869.789}, "of_which_Kumagai_Oba_correction_eV": 1.719, "nearest_atoms": ["Be -1.29 -0.23 -0.88", "N 0.40 0.95 0.53", "O -0.80 0.82 0.74", "O 0.79 2.14 0.37", "O -0.70 0.78 -1.85", "O -0.64 -1.61 -1.35", "O -2.84 -0.51 -0.51", "Ga 3.02 -0.71 0.71", "Ga -0.16 -0.66 -3.03", "Ga -0.74 -2.81 -0.06", "Ga -3.48 -0.68 -2.33", "O 0.32 -0.72 2.98", "O 3.00 -2.19 -0.46"], "next_state_found": {"method": "HSE06", "higher_by_eV": {"HSE06": 0.18}, "net_spin_μB": 0, "structure": "One Be lies 0.68 Å from a 4-fold site of Ga, with 3 O at 1.49 to 1.74 Å. One N lies between the sites, with 2 O at 1.24 Å. A 4-fold site of O is empty, 2.47 Å from the Be and 1.82 Å from the N. Those two atoms are 2.34 Å apart. Of the host's other atoms, these have drawn apart: Ga–O from 1.94 to 2.60 Å, Ga–O from 1.94 to 2.54 Å and O–Ga from 1.94 to 2.81 Å."}}, {"method": "HSE06", "charge": 3, "stable_for_fermi_levels_eV": [1.27, 1.37], "net_spin_μB": 1, "structure": "One Be lies 0.50 Å from a 4-fold site of Ga, with 3 O at 1.51 to 1.65 Å. One N lies between the sites, with 2 O at 1.31 to 1.36 Å and 1 Ga at 2.13 Å. A 4-fold site of O is empty, 2.31 Å from the Be and 1.72 Å from the N. Those two atoms are 2.37 Å apart. Of the host's other atoms, these have drawn apart: Ga–O from 1.94 to 2.68 Å and O–Ga from 1.94 to 2.97 Å. Its largest moments, in μB, are 0.58 on N, 0.20 on O and 0.14 on O.", "energy_eV": {"HSE06": 3871.061}, "of_which_Kumagai_Oba_correction_eV": 0.99, "nearest_atoms": ["Be 1.36 0.20 -0.45", "N -0.91 -0.46 -0.52", "O -0.01 0.00 -1.35", "O -1.77 -1.36 -1.07", "O 1.84 1.58 -0.09", "O 1.90 -1.16 -0.06", "Ga -2.56 0.45 0.46", "Ga -0.62 -1.41 2.50", "Ga -0.62 1.95 2.55", "O -0.87 0.26 3.43", "O -2.45 -1.16 1.63", "O -2.09 1.83 -0.80", "O -2.46 1.77 1.80"], "next_state_found": {"method": "HSE06", "higher_by_eV": {"HSE06": 0.15}, "net_spin_μB": 1, "structure": "One Be lies between the sites, with 3 O at 1.47 to 1.59 Å and 2 Ga at 2.56 to 2.61 Å. One N lies 0.97 Å from a 4-fold site of Ga, with 2 O at 1.28 to 1.39 Å and 1 Ga at 2.06 Å. A 3-fold site of O is empty, 2.71 Å from the Be and 1.43 Å from the N. Those two atoms are 2.40 Å apart. Of the host's other atoms, these have drawn apart: Ga–O from 2.01 to 2.67 Å, O–Ga from 2.08 to 2.90 Å and Ga–O from 1.94 to 2.71 Å. Its largest moments, in μB, are 0.57 on N and 0.31 on O."}}, {"method": "HSE06", "charge": 2, "stable_for_fermi_levels_eV": [1.37, 1.61], "net_spin_μB": 2, "structure": "One O lies between the sites, with 1 N at 1.22 Å, 1 Be at 2.34 Å, 5 Ga at 2.48 to 3.08 Å and 5 O at 2.70 to 2.79 Å. One Be lies 0.57 Å from a 4-fold site of Ga, with 3 O at 1.56 to 1.61 Å. One N lies 0.89 Å from a 3-fold site of O, with 1 O at 1.22 Å and 1 Ga at 2.06 Å. A 3-fold site of O is empty, 1.02 Å from the O, 2.41 Å from the Be and 2.22 Å from the N. Its largest moments, in μB, are 1.05 on N and 0.68 on O.", "energy_eV": {"HSE06": 3872.43}, "of_which_Kumagai_Oba_correction_eV": 0.402, "nearest_atoms": ["O -0.25 -0.13 -0.42", "Be 1.09 0.38 1.43", "N -1.32 -0.65 -0.12", "O 1.85 1.72 1.17", "O 1.86 -0.96 1.20", "O -0.31 0.41 2.23", "Ga -2.48 -1.09 -1.77", "Ga 0.88 2.06 -2.26", "Ga 0.91 -1.31 -2.26", "Ga -2.25 0.55 1.64", "O 1.02 0.38 -3.37", "O 0.52 -2.65 -0.95"], "next_state_found": {"method": "HSE06", "higher_by_eV": {"HSE06": 0.09}, "net_spin_μB": 0, "structure": "One O lies between the sites, with 1 N at 1.20 Å, 1 Be at 2.23 Å, 4 Ga at 2.52 to 2.93 Å and 6 O at 2.65 to 3.17 Å. One Be lies 0.55 Å from a 4-fold site of Ga, with 3 O at 1.57 to 1.60 Å. One N lies 0.94 Å from a 3-fold site of O, with 1 O at 1.20 Å and 2 Ga at 2.04 to 2.16 Å. A 3-fold site of O is empty, 1.07 Å from the O, 2.38 Å from the Be and 2.21 Å from the N."}}, {"method": "HSE06", "charge": 1, "stable_for_fermi_levels_eV": [1.61, 2.09], "net_spin_μB": 1, "structure": "One Be lies 0.64 Å from a 4-fold site of Ga, with 2 O at 1.53 to 1.54 Å and 1 N at 1.62 Å. One N lies between the sites, with 1 O at 1.33 Å, 1 Be at 1.62 Å and 1 Ga at 1.95 Å. A 3-fold site of O is empty, 2.07 Å from the Be and 1.05 Å from the N. Those two atoms are 1.62 Å apart. Of the host's other atoms, these have drawn apart: O–Ga from 1.94 to 2.70 Å. Its largest moments, in μB, are 0.63 on N and 0.30 on O.", "energy_eV": {"HSE06": 3874.042}, "of_which_Kumagai_Oba_correction_eV": 0.035, "nearest_atoms": ["Be -0.43 1.03 0.40", "N -0.15 -0.29 -0.50", "O -0.60 0.27 -1.63", "O 0.49 2.24 0.20", "O -1.73 0.88 1.21", "Ga -0.54 -2.18 -0.31", "Ga 2.71 -0.74 0.45", "O 0.03 -0.73 2.67"], "next_state_found": {"method": "HSE06", "higher_by_eV": {"HSE06": 0.15}, "net_spin_μB": 1, "structure": "One N lies 0.80 Å from a 3-fold site of O, with 1 O at 1.40 Å, 1 Be at 1.72 Å and 1 Ga at 2.04 Å. One Be lies 0.42 Å from a 4-fold site of Ga, with 3 O at 1.57 to 1.64 Å and 1 N at 1.72 Å. Those two atoms are 1.72 Å apart. Of the host's other atoms, these have drawn apart: Ga–O from 1.94 to 2.81 Å. Its largest moments, in μB, are 0.79 on N and 0.15 on O."}}, {"method": "HSE06", "charge": 0, "stable_for_fermi_levels_eV": null, "net_spin_μB": 0, "structure": "One Be lies on a 4-fold site of Ga, with 3 O at 1.64 to 1.72 Å and 1 N at 1.85 Å. One N lies 0.57 Å from a 3-fold site of O, with 1 O at 1.55 Å, 1 Be at 1.85 Å and 2 Ga at 1.94 to 2.02 Å. Those two atoms are 1.85 Å apart.", "energy_eV": {"HSE06": 3876.216}, "of_which_Kumagai_Oba_correction_eV": 0}, {"method": "HSE06", "charge": -1, "stable_for_fermi_levels_eV": [2.09, 3.32], "net_spin_μB": 1, "structure": "One Be lies on a 4-fold site of Ga, with 3 O at 1.64 to 1.81 Å and 1 N at 1.71 Å. One N lies on a 3-fold site of O, with 1 Be at 1.71 Å and 2 Ga at 1.87 to 1.95 Å. Those two atoms are 1.71 Å apart. Its largest moments, in μB, are 0.88 on N.", "energy_eV": {"HSE06": 3878.217}, "of_which_Kumagai_Oba_correction_eV": 0.232, "nearest_atoms": ["Be -0.46 0.71 -0.15", "N 0.46 -0.71 0.15", "O 0.44 2.06 0.13", "O -0.90 0.66 -1.76", "O -1.77 0.67 1.09", "Ga -0.49 -2.30 -0.13", "Ga 2.38 -0.84 0.46"], "next_state_found": {"method": "HSE06", "higher_by_eV": {"HSE06": 0.18}, "net_spin_μB": 1, "structure": "One Be lies on a 4-fold site of Ga, with 3 O at 1.65 to 1.75 Å and 1 N at 1.76 Å. One N lies on a 3-fold site of O, with 1 Be at 1.76 Å and 2 Ga at 1.96 Å. Those two atoms are 1.76 Å apart. Its largest moments, in μB, are 0.90 on N."}}, {"method": "HSE06", "charge": -2, "stable_for_fermi_levels_eV": [3.32, 4.18], "net_spin_μB": 0, "structure": "One Be lies on a 4-fold site of Ga, with 3 O at 1.68 to 1.75 Å and 1 N at 1.75 Å. One N lies on a 4-fold site of O, with 1 Be at 1.75 Å and 3 Ga at 1.91 to 1.97 Å. Those two atoms are 1.75 Å apart.", "energy_eV": {"HSE06": 3881.542}, "of_which_Kumagai_Oba_correction_eV": 0.76, "nearest_atoms": ["Be 0.65 0.00 -0.59", "N -0.65 0.00 0.59", "O 1.58 -1.39 -0.39", "O 1.58 1.39 -0.39", "O 0.22 0.00 -2.28", "Ga -2.43 0.00 -0.12", "Ga -0.84 1.43 1.92", "Ga -0.85 -1.43 1.93"], "next_state_found": {"method": "HSE06", "higher_by_eV": {"HSE06": 0.47}, "net_spin_μB": 0, "structure": "One N lies on a 4-fold site of O, with 1 Be at 1.67 Å and 3 Ga at 1.85 to 1.97 Å. One Be lies 0.65 Å from a 6-fold site of Ga, with 2 O at 1.63 Å and 1 N at 1.67 Å. Those two atoms are 1.67 Å apart."}}], "search": {"charges_tried": [-4, -3, -2, -1, 0, 1, 2, 3, 4, 5, 6, 7, 8], "r2SCAN_relaxations_in_the_small_cell": 763, "r2SCAN_relaxations_in_the_main_cell": 83, "HSE06_relaxations": 57}, "host_crystal": {"lattice": "relaxed in r²SCAN", "primitive_cell_Å": ["0.0000 3.0389 0.0000", "-1.3883 0.0000 5.6397", "6.1273 -1.5195 0.0024"], "atoms_Å": ["Ga 0.7000 0.0000 1.6630", "Ga 4.0390 1.5195 3.9792", "Ga 3.9246 0.0000 1.0480", "Ga 0.8144 1.5195 4.5941", "O 1.1667 0.0000 3.4363", "O 3.5723 1.5195 2.2059", "O 2.0360 0.0000 0.3591", "O 2.7030 1.5195 5.2830", "O 5.0319 0.0000 4.2674", "O -0.2929 1.5195 1.3748"], "static_permittivity_in_r2SCAN_xx_yy_zz": [10.2, 10.4, 12.2], "supercells": {"small": {"atoms": 80, "nearest_image_Å": 9.5}, "main": {"atoms": 170, "nearest_image_Å": 12.6, "matrix": [[-2, -2, -1], [-4, 1, 0], [1, -1, -2]], "k_point": [0.23, -0.188, -0.083]}, "large": {"atoms": 340, "nearest_image_Å": 16.3}}}, "notes_on_the_results": {"notes_with_values_in_HSE06_unless_they_name_another_method": ["Be_Ga–N_O(+6) has rearranged so that the N lies 0.51 Å from a site of Ga, so its binding and levels aren't those of a plain pair on nearest sites.", "Be_Ga–N_O(+6) has more of the host's atoms off their sites than at -2, so its further carriers may be held by the rearranged host as much as by the defect.", "Be_Ga–N_O(+6) has a charge correction of 4.3 eV, so its energy is less sure.", "Be_Ga–N_O(+6) fits a point charge poorly, so its correction may be off by 0.3 eV, by a rough estimate.", "Be_Ga–N_O(+4) has rearranged so that the N lies 0.71 Å from a site of Ga, so its binding and levels aren't those of a plain pair on nearest sites.", "Be_Ga–N_O(+4) fits a point charge poorly, so its correction may be off by 0.2 eV, by a rough estimate.", "Be_Ga–N_O(+2) has rearranged so that its parts' sites are 3.29 Å apart, against 1.83 Å for the nearest such sites, so its binding and levels aren't those of a plain pair on nearest sites. One on neighbouring sites was 0.31 eV higher.", "Be_Ga–N_O(+2) has another spin within 0.1 eV, so its spin is undecided.", "Be_Ga–N_O(+2) has more of the host's atoms off their sites than at -2, so its further carriers may be held by the rearranged host as much as by the defect.", "Be_Ga–N_O(+1) was, in r²SCAN, 0.22 eV lower with its parts further apart, which isn't counted.", "Be_Ga–N_O(+1) was, in HSE06, 0.18 eV lower with its parts further apart, which isn't counted.", "Be_Ga–N_O(+3) has a state in which atoms of the host have joined or left their sites, which isn't counted, whether the host or a guest holds the further holes. It would lie under the less positive charges for a Fermi level below 1.71 eV. The state that is given lies 0.43 eV above it.", "Be_Ga–N_O(+4) has a state in which atoms of the host have joined or left their sites, which isn't counted, whether the host or a guest holds the further holes. It would lie under the less positive charges for a Fermi level below 1.65 eV. The state that is given lies 0.70 eV above it.", "Be_Ga(+2) has a state in which atoms of the host have joined or left their sites to take the further holes, which isn't counted. It would lie under the less positive charges for a Fermi level below 0.79 eV.", "N_O(+3) has another spin within 0.1 eV, so its spin is undecided.", "N_O(+5) has a state in which atoms of the host have joined or left their sites, which isn't counted, whether the host or a guest holds the further holes. It would lie under the less positive charges for a Fermi level below 1.03 eV.", "In HSE06 the host traps a hole by itself, 0.24 eV from the band's edge, so a further one that a defect holds no more than 0.05 eV deeper isn't counted."]}, "run_times": ["search of many r²SCAN relaxations, four at a time, in the small cell, 15 runs (80 atoms): 827 to 2,785 s each on 16 vCPUs (AMD EPYC, Intel Xeon).", "r²SCAN relaxation, in the main cell, 90 runs: 52 to 481 s each on 8 vCPUs (AMD EPYC, Intel Xeon).", "HSE06 band edges, in the primitive cell (10 atoms): 16 s on 32 vCPUs (AMD EPYC).", "r²SCAN band edges, in the primitive cell, 2 runs (10 atoms): 4 to 44 s each on 32 vCPUs (AMD EPYC).", "HSE06 relaxation, in the main cell, 58 runs: 7 to 30 s each on one H100.", "r²SCAN relaxation, in the large cell: 58 s on 32 vCPUs (AMD EPYC).", "r²SCAN relaxation, in the large cell, 7 runs: 6 to 14 s each on one H100.", "PBE0 relaxation, in the main cell, 8 runs: 6 to 13 s each on one H100.", "PBE0 band edges, in the primitive cell (10 atoms): 13 s on 32 vCPUs (AMD EPYC)."]}